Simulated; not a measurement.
{"formula": "TbPt4In", "space_group": "F-43m", "property": "orbital make-up of the electronic states", "method": {"name": "r²SCAN, with Löwdin's projections of the states", "program": "our DFT code", "known_error": "In our tests on 61 crystals, our DFT code and VASP agreed within 0.05 eV on a centre and 1 point on a share nine times in ten, but another choice of orbitals often changes a share by 10 to 60% of itself, and typically moves a centre by 0.1 eV, or by 0.3 for an early metal's d and 0.7 for a metal's p."}, "notes": ["Our DFT code projects the states on free atoms' orbitals, made orthogonal by Löwdin's method, and our own script averages over energy, so counts and shares are approximate.", "A shell's centre is the mean energy of the middle 80% of its filled states, over all its element's atoms, and its marks are the means around their 10% and 90% points. Its count includes its share of the bonds, so a formally empty shell has one too.", "Energies are from the Fermi level, and states are counted down to −12 eV, or −17 for Tb 5d, In 5s and In 5p. A shell may have gaps between its marks, so its centre is a mean and needn't be a level. Weight in a distant band can pull a mark far out, and the centre too.", "Densities of states are of both spins, and are converged to about 5%, except beside narrow peaks and in dips. Those at the Fermi level are averaged over about 0.1 eV, so beside a steep edge they take in its tail.", "The rest of the states lies in shells that aren't named, such as most elements' outer s, or in no orbital, as between the atoms. Most metals' empty p shells aren't projected on, so their neighbours' counts and shares take in part of that weight.", "The d shell of Tb is wide enough to take in part of the neighbours' states, so its weight in the filled states and at the Fermi level can be too high.", "These states are calculated without spin–orbit coupling, which would split In 5p and Pt 5d.", "The remaining notes are on the crystal's structure and ground state.", "Tb is calculated as trivalent, with its 4f electrons held in the core, so their moment and levels are left out. Its PAW file is pslibrary's, regenerated with an added f projector that was set by agreement with VASP.", "The ground state's values with spin–orbit coupling are our DFT code's without it, plus the changes that VASP finds in r²SCAN, since our DFT code can't add it with our PAW files that hold 4f electrons in the core."], "structure": {"cell": {"a": 7.589}, "sites": [["Tb", "4a", 0, 0, 0], ["Pt", "16e", 0.6246, 0.6246, 0.6246], ["In", "4c", 0.25, 0.25, 0.25]], "relaxed_in": "r²SCAN", "starting_structure": "a calculated one from the Materials Project"}, "values": {"filled_shells": {"Tb 5d": {"electrons_per_atom": 2.2, "centre_eV": -3.52, "lower_mark_eV": -6.6, "upper_mark_eV": -1.0}, "Pt 5d": {"electrons_per_atom": 8.9, "centre_eV": -3.54, "lower_mark_eV": -5.9, "upper_mark_eV": -1.3}, "In 5s": {"electrons_per_atom": 1.3, "centre_eV": -5.62, "lower_mark_eV": -8.3, "upper_mark_eV": -0.9}, "In 5p": {"electrons_per_atom": 1.9, "centre_eV": -4.25, "lower_mark_eV": -6.8, "upper_mark_eV": -0.9}}, "states_at_the_fermi_level_per_eV_per_atom": 0.57, "mean_states_per_eV_per_atom_in_ranges_from_the_fermi_level": {"−1.5 to 0 eV": 0.68, "−0.3 to 0 eV": 0.47, "0 to 0.3 eV": 0.5, "0 to 1.5 eV": 0.44}, "shares_at_the_fermi_level_percent": {"Pt 5d": 52, "In 5p": 18, "Tb 5d": 10, "In 5s": 2, "the rest": 18}, "states_at_the_fermi_level_per_eV_per_atom_of_its_element": {"Tb 5d": 0.33, "Pt 5d": 0.45, "In 5s": 0.055, "In 5p": 0.62}}, "ground_state": {"method": "r²SCAN", "program": "our DFT code", "energy_above_hull_meV_per_atom": 45, "magnetic_order_without_4f_moments": "none"}, "notes_on_the_results": {"notes": ["Within 1.5 eV of the Fermi level the density of states, per eV and atom and averaged over about 0.1 eV, is highest (1.26) at −1.45 eV. Within 1.5 eV of the Fermi level it is lowest (0.19) at +0.65 eV."]}, "run_times": {"this_property": ["Our DFT code, r²SCAN single point with density of states (6 atoms, 8×8×8 k-mesh, 15×15×15 k-mesh for the density of states): 24 s on 4 vCPUs (AMD EPYC)."]}}